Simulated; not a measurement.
{"series": "Ions by the loss of O from W(O)X3, in the gas", "what_changes": "the ligand X", "about": "These values are gathered from the members' own records, and the series may have further members that aren't given here. A pair of members is compared in the methods that have both. The methods disagree on it if two put it in opposite orders, each by more than any stated margin, and it's otherwise too close to tell if one is within that margin. Signs are counted likewise. A percentage is null where the mean size is within the margin. Agreement between methods doesn't show that they're right.", "quantities": [{"quantity": "the threshold at 0 K of dissociative attachment, with the electron on what is lost, in eV", "methods_and_checks": ["A threshold is the least energy that an electron has to bring for the parts at rest, with no barrier or resonance calculated, and a negative one means that the step gives out energy. Single points in PySCF, in a triple-zeta basis with diffuse functions (quadruple zeta for CCSD(T)), on ωB97X-D3(BJ) structures, with a shared spin–orbit shift and, unless the value is vertical, zero-point energy. A member may never have been made. Each ion has the lowest form that any start reached. Other isomers weren't searched for, and may lie lower. Thresholds of attachment aren't checked against measurements."], "members": [{"member": "e⁻ + WOCl3 → WCl3 + O⁻ (X = Cl)", "ωB97M-V": 5.39, "PBE0-D3(BJ)": 5.47, "r²SCAN-D4": 5.75, "B2GP-PLYP-D3(BJ)": 5.9, "CCSD(T)": 5.67}, {"member": "e⁻ + WOBr3 → WBr3 + O⁻ (X = Br)", "ωB97M-V": 5.43, "PBE0-D3(BJ)": 5.52, "r²SCAN-D4": 5.8, "B2GP-PLYP-D3(BJ)": 5.98, "CCSD(T)": 5.71}], "agreement": {"margin": 0.05, "all methods": {"on_each_member's_sign": {"agree": 2, "disagree": 0}, "on_each_pair's_order": {"agree": 0, "disagree": 0, "too_close_to_tell": 1}}, "PBE0-D3(BJ) against ωB97M-V": {"on_each_member's_sign": {"agree": 2, "disagree": 0}, "on_each_pair's_order": {"agree": 0, "disagree": 0, "too_close_to_tell": 1}, "mean_difference": 0.085, "mean_absolute_difference_as_percent_of_the_mean_size": 1.6, "mean_absolute_difference_in_changes_between_members_as_percent_of_their_mean_size": null}, "r²SCAN-D4 against ωB97M-V": {"on_each_member's_sign": {"agree": 2, "disagree": 0}, "on_each_pair's_order": {"agree": 0, "disagree": 0, "too_close_to_tell": 1}, "mean_difference": 0.365, "mean_absolute_difference_as_percent_of_the_mean_size": 6.7, "mean_absolute_difference_in_changes_between_members_as_percent_of_their_mean_size": null}, "B2GP-PLYP-D3(BJ) against ωB97M-V": {"on_each_member's_sign": {"agree": 2, "disagree": 0}, "on_each_pair's_order": {"agree": 0, "disagree": 0, "too_close_to_tell": 1}, "mean_difference": 0.53, "mean_absolute_difference_as_percent_of_the_mean_size": 9.8, "mean_absolute_difference_in_changes_between_members_as_percent_of_their_mean_size": null}, "CCSD(T) against ωB97M-V": {"on_each_member's_sign": {"agree": 2, "disagree": 0}, "on_each_pair's_order": {"agree": 0, "disagree": 0, "too_close_to_tell": 1}, "mean_difference": 0.28, "mean_absolute_difference_as_percent_of_the_mean_size": 5.2, "mean_absolute_difference_in_changes_between_members_as_percent_of_their_mean_size": null}}}, {"quantity": "the threshold at 0 K of dissociative ionisation, in eV", "methods_and_checks": ["A threshold is the least energy that an electron has to bring for the parts at rest, with no barrier or resonance calculated, and a negative one means that the step gives out energy. Single points in PySCF, in a triple-zeta basis with diffuse functions (quadruple zeta for CCSD(T)), on ωB97X-D3(BJ) structures, with a shared spin–orbit shift and, unless the value is vertical, zero-point energy. A member may never have been made. Each ion has the lowest form that any start reached. Other isomers weren't searched for, and may lie lower. The check that follows covers only the members that are marked as within it. On 16 measured thresholds of dissociative ionisation (of halomethanes, three hydrides and three carbonyls), ωB97M-V is off by a mean of 0.25 eV (2.1%), which passes the limit of 3% that was set beforehand, as do its trends."], "members": [{"member": "e⁻ + WOCl3 → WCl3⁺ + O + 2 e⁻ (X = Cl)", "note": "The singlet of WCl3⁺ lies too close to its triplet to be sure of its spin.", "ωB97M-V": 15.17, "PBE0-D3(BJ)": 15.06, "r²SCAN-D4": 15.31, "B2GP-PLYP-D3(BJ)": 15.41, "CCSD(T)": 15.31}, {"member": "e⁻ + WOBr3 → WBr3⁺ + O + 2 e⁻ (X = Br)", "note": "The singlet of WBr3⁺ lies too close to its triplet to be sure of its spin.", "ωB97M-V": 14.99, "PBE0-D3(BJ)": 14.84, "r²SCAN-D4": 15.08, "B2GP-PLYP-D3(BJ)": 15.17, "CCSD(T)": 15.08}], "agreement": {"margin": 0.05, "all methods": {"on_each_member's_sign": {"agree": 2, "disagree": 0}, "on_each_pair's_order": {"agree": 1, "disagree": 0}}, "PBE0-D3(BJ) against ωB97M-V": {"on_each_member's_sign": {"agree": 2, "disagree": 0}, "on_each_pair's_order": {"agree": 1, "disagree": 0}, "mean_difference": -0.13, "mean_absolute_difference_as_percent_of_the_mean_size": 0.9, "mean_absolute_difference_in_changes_between_members_as_percent_of_their_mean_size": 22.2}, "r²SCAN-D4 against ωB97M-V": {"on_each_member's_sign": {"agree": 2, "disagree": 0}, "on_each_pair's_order": {"agree": 1, "disagree": 0}, "mean_difference": 0.115, "mean_absolute_difference_as_percent_of_the_mean_size": 0.8, "mean_absolute_difference_in_changes_between_members_as_percent_of_their_mean_size": 27.8}, "B2GP-PLYP-D3(BJ) against ωB97M-V": {"on_each_member's_sign": {"agree": 2, "disagree": 0}, "on_each_pair's_order": {"agree": 1, "disagree": 0}, "mean_difference": 0.21, "mean_absolute_difference_as_percent_of_the_mean_size": 1.4, "mean_absolute_difference_in_changes_between_members_as_percent_of_their_mean_size": 33.3}, "CCSD(T) against ωB97M-V": {"on_each_member's_sign": {"agree": 2, "disagree": 0}, "on_each_pair's_order": {"agree": 1, "disagree": 0}, "mean_difference": 0.115, "mean_absolute_difference_as_percent_of_the_mean_size": 0.8, "mean_absolute_difference_in_changes_between_members_as_percent_of_their_mean_size": 27.8}}}, {"quantity": "the threshold at 0 K of dissociative attachment, with the electron on what remains, in eV", "methods_and_checks": ["A threshold is the least energy that an electron has to bring for the parts at rest, with no barrier or resonance calculated, and a negative one means that the step gives out energy. Single points in PySCF, in a triple-zeta basis with diffuse functions (quadruple zeta for CCSD(T)), on ωB97X-D3(BJ) structures, with a shared spin–orbit shift and, unless the value is vertical, zero-point energy. A member may never have been made. Each ion has the lowest form that any start reached. Other isomers weren't searched for, and may lie lower. Thresholds of attachment aren't checked against measurements."], "members": [{"member": "e⁻ + WOCl3 → WCl3⁻ + O (X = Cl)", "note": "CCSD(T) is unsure, since its triples move it by 0.78 eV for this value.", "ωB97M-V": 5.02, "PBE0-D3(BJ)": 5.05, "r²SCAN-D4": 5.51, "B2GP-PLYP-D3(BJ)": 5.53, "CCSD(T)": 5.21}, {"member": "e⁻ + WOBr3 → WBr3⁻ + O (X = Br)", "note": "CCSD(T) is unsure, since its triples move it by 0.82 eV for this value.", "ωB97M-V": 4.78, "PBE0-D3(BJ)": 4.86, "r²SCAN-D4": 5.33, "B2GP-PLYP-D3(BJ)": 5.41, "CCSD(T)": 5.0}], "agreement": {"margin": 0.05, "all methods": {"on_each_member's_sign": {"agree": 2, "disagree": 0}, "on_each_pair's_order": {"agree": 1, "disagree": 0}}, "PBE0-D3(BJ) against ωB97M-V": {"on_each_member's_sign": {"agree": 2, "disagree": 0}, "on_each_pair's_order": {"agree": 1, "disagree": 0}, "mean_difference": 0.055, "mean_absolute_difference_as_percent_of_the_mean_size": 1.1, "mean_absolute_difference_in_changes_between_members_as_percent_of_their_mean_size": 20.8}, "r²SCAN-D4 against ωB97M-V": {"on_each_member's_sign": {"agree": 2, "disagree": 0}, "on_each_pair's_order": {"agree": 1, "disagree": 0}, "mean_difference": 0.52, "mean_absolute_difference_as_percent_of_the_mean_size": 10.6, "mean_absolute_difference_in_changes_between_members_as_percent_of_their_mean_size": 25.0}, "B2GP-PLYP-D3(BJ) against ωB97M-V": {"on_each_member's_sign": {"agree": 2, "disagree": 0}, "on_each_pair's_order": {"agree": 1, "disagree": 0}, "mean_difference": 0.57, "mean_absolute_difference_as_percent_of_the_mean_size": 11.6, "mean_absolute_difference_in_changes_between_members_as_percent_of_their_mean_size": 50.0}, "CCSD(T) against ωB97M-V": {"on_each_member's_sign": {"agree": 2, "disagree": 0}, "on_each_pair's_order": {"agree": 1, "disagree": 0}, "mean_difference": 0.205, "mean_absolute_difference_as_percent_of_the_mean_size": 4.2, "mean_absolute_difference_in_changes_between_members_as_percent_of_their_mean_size": 12.5}}}]}